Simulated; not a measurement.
{"formula": "La2Zn3Al6", "space_group": "P-62m", "property": "orbital make-up of the electronic states", "method": {"name": "r²SCAN, with Löwdin's projections of the states", "program": "our DFT code", "known_error": "In our tests on 61 crystals, our DFT code and VASP agreed within 0.05 eV on a centre and 1 point on a share nine times in ten, but another choice of orbitals often changes a share by 10 to 60% of itself, and typically moves a centre by 0.1 eV, or by 0.3 for an early metal's d and 0.7 for a metal's p."}, "notes": ["Our DFT code projects the states on free atoms' orbitals, made orthogonal by Löwdin's method, and our own script averages over energy, so counts and shares are approximate.", "A shell's centre is the mean energy of the middle 80% of its filled states, over all its element's atoms, and its marks are the means around their 10% and 90% points. Its count includes its share of the bonds, so a formally empty shell has one too.", "In our tests against measurement (in arXiv:1505.05245 and arXiv:2007.11150), r²SCAN put the d states of Zn and Cd 1.6 to 3.2 eV too high.", "Energies are from the Fermi level, and states are counted down to −12 eV, or −17 for La 5d, Zn 3d and Al 3p. A shell may have gaps between its marks, so its centre is a mean and needn't be a level. Weight in a distant band can pull a mark far out, and the centre too.", "Densities of states are of both spins, and are converged to about 5%, except beside narrow peaks and in dips. Those at the Fermi level are averaged over about 0.1 eV, so beside a steep edge they take in its tail.", "The rest of the states lies in shells that aren't named, such as most elements' outer s, or in no orbital, as between the atoms. Most metals' empty p shells aren't projected on, so their neighbours' counts and shares take in part of that weight.", "The d shell of La is wide enough to take in part of the neighbours' states, so its weight in the filled states and at the Fermi level can be too high.", "The f shell of La is empty in the free atom, so its count is mixed in from other states, and its weight in the filled states and at the Fermi level depends much on the projection."], "structure": {"cell": {"a": 7.781, "c": 4.235}, "sites": [["La", "2c", "1/3", "2/3", 0], ["Zn", "3g", 0.3686, 0, 0.5], ["Al", "3f", 0.1935, 0, 0], ["Al", "3g", 0.6975, 0, 0.5]], "relaxed_in": "r²SCAN", "starting_structure": "a calculated one from the Alexandria database"}, "values": {"filled_shells": {"La 5d": {"electrons_per_atom": 2.5, "centre_eV": -2.08, "lower_mark_eV": -5.9, "upper_mark_eV": -0.3}, "La 4f": {"electrons_per_atom": 0.1, "centre_eV": -1.58, "lower_mark_eV": -4.7, "upper_mark_eV": -0.3}, "Zn 3d": {"electrons_per_atom": 9.9, "centre_eV": -7.63, "lower_mark_eV": -7.8, "upper_mark_eV": -7.4}, "Al 3p": {"electrons_per_atom": 2.4, "centre_eV": -2.99, "lower_mark_eV": -7.2, "upper_mark_eV": -0.7}}, "states_at_the_fermi_level_per_eV_per_atom": 0.26, "mean_states_per_eV_per_atom_in_ranges_from_the_fermi_level": {"−1.5 to 0 eV": 0.48, "−0.3 to 0 eV": 0.31, "0 to 0.3 eV": 0.23, "0 to 1.5 eV": 0.38}, "shares_at_the_fermi_level_percent": {"La 5d": 47, "Al 3p": 33, "La 4f": 4, "Zn 3d": 1, "the rest": 15}, "states_at_the_fermi_level_per_eV_per_atom_of_its_element": {"La 5d": 0.68, "La 4f": 0.053, "Zn 3d": 0.011, "Al 3p": 0.16}}, "ground_state": {"method": "r²SCAN", "program": "our DFT code", "energy_above_hull_meV_per_atom": 28, "magnetic_order": "none"}, "notes_on_the_results": {"notes": ["Within 1.5 eV of the Fermi level the density of states, per eV and atom and averaged over about 0.1 eV, is highest (0.82) at +1.35 eV. Within 1.5 eV of the Fermi level it is lowest (0.11) at +0.45 eV."]}, "run_times": {"this_property": ["Our DFT code, r²SCAN single point with density of states (11 atoms, 324 k-points, 1,600-point k-mesh for the density of states): 22 s on 16 vCPUs (AMD EPYC)."]}}